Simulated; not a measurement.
{"formula": "Y3ZrPd12", "space_group": "P4/mmm", "property": "orbital make-up of the electronic states", "method": {"name": "r²SCAN, with Löwdin's projections of the states", "program": "our DFT code", "known_error": "In our tests on 61 crystals, our DFT code and VASP agreed within 0.05 eV on a centre and 1 point on a share nine times in ten, but another choice of orbitals often changes a share by 10 to 60% of itself, and typically moves a centre by 0.1 eV, or by 0.3 for an early metal's d and 0.7 for a metal's p."}, "notes": ["Our DFT code projects the states on free atoms' orbitals, made orthogonal by Löwdin's method, and our own script averages over energy, so counts and shares are approximate.", "A shell's centre is the mean energy of the middle 80% of its filled states, over all its element's atoms, and its marks are the means around their 10% and 90% points. Its count includes its share of the bonds, so a formally empty shell has one too.", "Energies are from the Fermi level, and states are counted down to −12 eV, or −17 for Y 4d and Zr 4d. A shell may have gaps between its marks, so its centre is a mean and needn't be a level. Weight in a distant band can pull a mark far out, and the centre too.", "Densities of states are of both spins, and are converged to about 5%, except beside narrow peaks and in dips. Those at the Fermi level are averaged over about 0.1 eV, so beside a steep edge they take in its tail.", "The d shell of Y is wide enough to take in part of the neighbours' states, so its weight in the filled states and at the Fermi level can be too high."], "caution": "Some of these results are doubtful; see the notes after them.", "values": {"filled_shells": {"Y 4d": {"electrons_per_atom": 2.0, "centre_eV": -2.8, "lower_mark_eV": -4.5, "upper_mark_eV": -0.5}, "Zr 4d": {"electrons_per_atom": 2.7, "centre_eV": -3.1, "lower_mark_eV": -4.9, "upper_mark_eV": -0.6}, "Pd 4d": {"electrons_per_atom": 9.3, "centre_eV": -2.73, "lower_mark_eV": -4.3, "upper_mark_eV": -1.1}}, "states_at_the_fermi_level_per_eV_per_atom": 0.25, "mean_states_per_eV_per_atom_in_ranges_from_the_fermi_level": {"−1.5 to 0 eV": 0.92, "−0.3 to 0 eV": 0.41, "0 to 0.3 eV": 0.21, "0 to 1.5 eV": 0.13}, "shares_at_the_fermi_level_percent": {"Pd 4d": 24, "Y 4d": 23, "Zr 4d": 11, "the rest": 42}, "states_at_the_fermi_level_per_eV_per_atom_of_its_element": {"Y 4d": 0.31, "Zr 4d": 0.42, "Pd 4d": 0.078}}, "structure": {"cell": {"a": 4.068, "c": 16.294}, "sites": [["Y", "1a", 0, 0, 0], ["Y", "2g", 0, 0, 0.2517], ["Zr", "1b", 0, 0, 0.5], ["Pd", "1c", 0.5, 0.5, 0], ["Pd", "1d", 0.5, 0.5, 0.5], ["Pd", "2h", 0.5, 0.5, 0.2542], ["Pd", "4i", 0, 0.5, 0.1269], ["Pd", "4i", 0, 0.5, 0.3817]], "relaxed_in": "r²SCAN", "starting_structure": "a calculated one from the Alexandria database"}, "ground_state": {"method": "r²SCAN", "program": "our DFT code", "energy_above_hull_meV_per_atom": 1, "magnetic_order": "none"}, "notes_on_the_results": {"notes": ["Within 1.5 eV of the Fermi level the density of states, per eV and atom and averaged over about 0.1 eV, is highest (1.46) at the lower end of that range. Within 1.5 eV of the Fermi level it is lowest (0.056) at +1.25 eV.", "The rest of the states lies in shells that aren't named, such as most elements' outer s, or in no orbital, as between the atoms. At the Fermi level it is so large that the named shells are a poor description. Most metals' empty p shells aren't projected on, so their neighbours' counts and shares take in part of that weight."]}, "run_times": {"this_property": ["Our DFT code, r²SCAN single point with density of states (16 atoms, 243 k-points, 1,024-point k-mesh for the density of states): 31 s on 16 vCPUs (AMD EPYC)."]}}